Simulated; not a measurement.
{"formula": "Mg4N2S", "space_group": "Cmcm", "property": "effective masses", "method": {"name": "r²SCAN without spin–orbit coupling or phonons, as the bare bands' conductivity masses, averaged over each edge's carriers at 300 K", "program": "The DFT code and BoltzTraP2 26.3.1", "known_error": "In our tests against HSE06 with spin–orbit coupling, r²SCAN's mean masses were 8% off for the electrons of 12 semiconductors and 13% off for the holes of nine, which were mostly too light."}, "notes": ["A carrier's mass is the harmonic mean over directions.", "The distance to the next band is the least at one k-point, among the states within 0.1 eV of the edge.", "Coordinates of k are in the reciprocal axes of the conventional cell.", "The remaining notes are on the crystal's structure and ground state.", "The gap in r²SCAN is typically 20 to 30% too narrow, by our tests."], "structure": {"cell": {"a": 3.268, "b": 10.773, "c": 10.532}, "sites": [["Mg", "4a", 0, 0, 0], ["Mg", "4c", 0, 0.4393, 0.25], ["Mg", "8f", 0, 0.2591, 0.5992], ["N", "8f", 0, 0.3661, 0.0694], ["S", "4c", 0, 0.1123, 0.25]], "relaxed_in": "r²SCAN", "starting_structure": "a calculated one from the Alexandria database"}, "values": {"electron_mass_mₑ": 0.23, "electron_masses_by_direction_mₑ": {"along b": 0.23, "along c": 0.23, "along a": 0.24}, "electron_density_of_states_mass_mₑ": 0.23, "effective_density_of_conduction_states_at_300_K_per_cm3": 2.7e+18, "conduction_bottom_at": "Γ", "distance_to_the_next_conduction_band_eV": 0.1, "hole_mass_mₑ": 1.0, "hole_masses_by_direction_mₑ": {"along a": 0.37, "along b": 6.6, "along c": 33}, "hole_density_of_states_mass_mₑ": 3.5, "effective_density_of_valence_states_at_300_K_per_cm3": 1.6e+20, "valence_top_at": "zone-boundary point k = (0, 1, 0)", "distance_to_the_next_valence_band_eV": 0.0}, "ground_state": {"method": "r²SCAN", "program": "dft", "energy_above_hull_meV_per_atom": 103, "magnetic_order": "none"}, "run_times": {"this_property": ["r²SCAN single point with band energies (14 atoms, 80 k-points, bands at 68 k-points): 17 s on 4 vCPUs (AMD EPYC).", "r²SCAN single point with band energies, 5 runs (14 atoms, 80 k-points): from 8 s (bands at 249 k-points) to 12 s (bands at 320 k-points) on 16 vCPUs (AMD EPYC), summing to 49 s.", "BoltzTraP2, band interpolation and Boltzmann transport (14 atoms, 8 bands, 746 irreducible k-points): 28 s on 4 vCPUs (AMD EPYC).", "Together these used 16 vCPU-minutes."]}}